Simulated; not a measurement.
{"film": "amorphous InGaZnO₄ (cooled at 270 K/ps)", "defect": "one added H", "method": "Plane-wave PAW DFT in VASP 6.6.1, with the potentials In_d, Ga_d_GW, Zn, O and H, at 450 eV, in a periodic amorphous cell of about 72 metal atoms, made self-consistent at the one k-point (¼, ¼, ¼). Each run begins with a rough one in PBEsol, which in a charged cell gives a BRMIX warning, as it starts from neutral atoms. Every run is a single point at a structure that r²SCAN relaxed in our DFT code, in a cell that a learned potential had quenched. A defect's structure is a minimum from a search about one site. It needn't be the lowest there, nor its charge the stable one. The cell has one defect for about 100 O, and a uniform background cancels any charge. Its O are matched to the perfect film's by the least movement, which also names any vacant site, and a distance from the defect is from the nearest of that site and its H. The O K edge is the absorption of X-rays by one O's 1s electron, in the dipole approximation, as the mean of three polarisations. The cell is made self-consistent, without spin, with a whole 1s electron or half of one taken from that O and from the cell, in the meta-GGA r²SCAN or LAK. With that density held, the empty levels are found at four special k-points. A line's energy is its level, plus the cost in total energy of the whole hole in the same functional, plus one constant for each method, which puts crystalline ZnO's highest peak at 537.6 eV, the median of seven published spectra, which span 1.1 eV. Lines are Gaussians, 1 eV wide at half height, and there are no vibrations or excitations of a second electron. Everything is for 528 to 548 eV. The edge is where the cross-section first reaches 0.25 Mb, the mean energy is weighted by it, and a peak is a maximum that stands out by 3% of the highest. An initial-state shift is the depth of r²SCAN's 1s level with no hole, less the mean in the perfect cell. For that, the levels of the half of the atoms that lie furthest from the defect are aligned with the perfect cell's. The O is the hydroxyl's, or at a vacancy the one within 4 Å whose level the vacancy changes most, up or down. It's compared with the O at the same site of the perfect film. A film's spectrum would be the mean over all its O. The initial-state shifts aren't corrected for the charged defect's periodic images or background. In, Ga and Zn count as bonded to O within 2.65, 2.35 and 2.5 Å, and to H within 2.45, 2.2 and 2.25, and H to O within 1.3.", "film's_making": "The film is modelled by 8 cubic, periodic and stoichiometric cells of 168 atoms, with no surface and no hydrogen of their own. A learned potential cooled each from a melt, at 270 K/ps from 1,900 to 700 K, at no pressure. r²SCAN relaxed the cells to zero pressure, though a cube keeps a shear stress of about 1 GPa, and aged them: it put a vacancy (neutral, and +2) or a proton at each O, or a hydride beside each metal atom, relaxed, undid that and relaxed again, and kept any form that was over 0.04 eV lower with no O–O or metal–metal bond. A wider search can still find lower ones. A sputtered or ALD film isn't made so, and its structure may differ.", "known_errors": "At three sites in r²SCAN with a whole hole, a 3×3×3 mesh in place of the four k-points changed the cross-section by 1% on average, and moved the edge and peaks by at most 0.1 eV, though a faint peak can come or go. No larger cell was tried, and no second code has repeated a spectrum.", "lab_check": "Six measured peaks of crystalline β-Ga₂O₃, In₂O₃ and Mg(OH)₂ were compared with our nearest ones. On the scale that we had fixed beforehand, from the highest peaks of ZnO and MgO, r²SCAN's with a whole hole were 1.0 eV off on average, or 30% of the peaks' spacing, which misses our bar of 15%. That matched different peaks of MgO, so after seeing the spectra we set the scale here on ZnO alone. On it the miss is 0.5 eV (15%) with a whole hole in either functional, which is no fresh test. Half a hole does as well on the oxides, but gives no separate first peak in the hydroxide. The heights weren't checked, and we found no measured spectrum of a film like these or of a defect.", "series": "O K edges: added H atoms in amorphous InGaZnO₄ (cooled at 270 K/ps)", "cell": {"name": "cell 6, site 100", "atoms_with_no_defect": "In24 Ga24 Zn24 O96", "side_Å": 12.91, "film's_density_g/cm³": 5.75}, "charge": "+1", "hydrogen_is": "a hydroxyl", "atoms_within_4_Å_of_the_defect_or_described_below,_by_their_numbers_in_this_cell,_xyz_in_Å": "H 168: 0.00 0.00 0.00; O 122: 0.69 -0.07 0.68; O 155: -1.17 -1.88 -0.40; O 137: -1.91 0.17 1.29; In 3: 0.50 -2.31 0.79; Zn 64: 0.42 2.36 0.73; O 100: 1.65 1.83 -0.85; Zn 55: -0.48 0.09 2.61; Zn 50: -1.40 -0.86 -2.10; In 7: 2.70 -0.07 -0.11; O 109: 1.64 -0.61 -2.16; Ga 37: -2.73 -1.16 0.29; O 107: -0.90 0.86 -2.73; In 9: 1.12 1.28 -2.92; O 164: 0.32 -1.67 2.93; Ga 25: -2.58 1.85 1.28; O 93: 0.29 1.94 2.84; O 110: -1.42 3.10 0.58; O 147: 2.67 -1.87 1.35; O 154: -3.27 -0.59 -1.38; O 91: 1.37 -3.35 -0.91; O 97: 3.23 1.11 1.65", "about_this_form": ["A wider search in r²SCAN has since found a lower form at this site and charge."], "O": "atom 122", "is": "a hydroxyl's O", "neighbours_(and_how_many_O_each_metal_has)": "In at 2.16 Å (6 O), In at 2.25 Å (6 O), Zn at 2.26 Å (5 O), Zn at 2.45 Å (5 O); H at 0.969 Å", "from_the_defect_Å": 0.97, "in_the_perfect_film": "Zn at 2.06 Å (5 O), In at 2.10 Å (6 O), Zn at 2.12 Å (5 O), In at 2.21 Å (6 O)", "moved_from_there_Å": 0.14, "initial-state_shift_in_r²SCAN_eV": 0.9, "of_which_the_change_from_the_perfect_film_eV": 1.48, "absorption_in_the_perfect_film": {"cross-section_in_Mb_at_every_0.5_eV_from_528_eV": {"r²SCAN, whole hole": "0.00 0.00 0.00 0.01 0.05 0.10 0.21 0.37 0.62 0.89 0.87 0.74 0.72 0.62 0.49 0.46 0.47 0.45 0.47 0.53 0.59 0.64 0.76 0.88 0.90 0.88 0.78 0.67 0.60 0.54 0.47 0.43 0.37 0.34 0.37 0.39 0.35 0.31 0.29 0.27 0.26", "r²SCAN, half a hole": "0.00 0.00 0.01 0.04 0.09 0.17 0.26 0.41 0.68 0.86 0.86 0.92 0.88 0.70 0.59 0.55 0.51 0.48 0.51 0.57 0.63 0.69 0.82 0.96 1.05 1.03 0.98 0.90 0.80 0.70 0.63 0.52 0.45 0.47 0.50 0.46 0.41 0.37 0.33 0.31 0.31", "LAK, whole hole": "0.00 0.00 0.00 0.02 0.05 0.11 0.23 0.38 0.65 0.88 0.83 0.73 0.70 0.56 0.45 0.45 0.44 0.43 0.45 0.51 0.56 0.62 0.73 0.84 0.88 0.86 0.76 0.64 0.58 0.53 0.48 0.43 0.36 0.34 0.38 0.39 0.34 0.30 0.28 0.26 0.25"}, "peaks_in_eV_(and_Mb)": {"r²SCAN, whole hole": "532.7 (0.92), 539.9 (0.90), 545.4 (0.40)", "r²SCAN, half a hole": "533.6 (0.92), 540.1 (1.05), 544.9 (0.50)", "LAK, whole hole": "532.6 (0.90), 540.1 (0.88), 545.3 (0.40)"}, "edge_eV": {"r²SCAN, whole hole": 531.13, "r²SCAN, half a hole": 530.96, "LAK, whole hole": 531.08}, "mean_energy_eV": {"r²SCAN, whole hole": 538.59, "r²SCAN, half a hole": 538.75, "LAK, whole hole": 538.57}}, "absorption_with_the_defect": {"cross-section_in_Mb_at_every_0.5_eV_from_528_eV": {"r²SCAN, whole hole": "0.00 0.00 0.00 0.00 0.00 0.00 0.00 0.00 0.02 0.05 0.14 0.36 0.76 1.19 1.41 1.29 0.96 0.71 0.54 0.51 0.53 0.54 0.54 0.63 0.77 0.85 0.88 0.88 0.84 0.85 0.81 0.66 0.52 0.41 0.34 0.32 0.33 0.33 0.36 0.38 0.34", "r²SCAN, half a hole": "0.00 0.00 0.00 0.00 0.00 0.00 0.00 0.01 0.04 0.09 0.17 0.29 0.53 0.78 0.92 1.08 1.12 0.91 0.73 0.66 0.62 0.55 0.56 0.67 0.80 0.90 0.96 0.98 1.03 1.10 1.08 0.95 0.75 0.59 0.51 0.46 0.42 0.43 0.45 0.42 0.38", "LAK, whole hole": "0.00 0.00 0.00 0.00 0.00 0.00 0.00 0.00 0.02 0.05 0.15 0.39 0.81 1.21 1.40 1.26 0.91 0.67 0.52 0.48 0.50 0.51 0.52 0.59 0.73 0.82 0.83 0.81 0.79 0.81 0.81 0.69 0.54 0.42 0.35 0.33 0.33 0.33 0.35 0.37 0.34"}, "peaks_in_eV_(and_Mb)": {"r²SCAN, whole hole": "535.1 (1.41), 541.2 (0.88)", "r²SCAN, half a hole": "535.8 (1.14), 542.6 (1.11), 546.9 (0.45)", "LAK, whole hole": "535.0 (1.40), 540.8 (0.84)"}, "edge_eV": {"r²SCAN, whole hole": 533.28, "r²SCAN, half a hole": 533.37, "LAK, whole hole": 533.25}, "mean_energy_eV": {"r²SCAN, whole hole": 539.49, "r²SCAN, half a hole": 540.13, "LAK, whole hole": 539.47}}, "change_from_the_perfect_film_eV": {"edge": {"r²SCAN, whole hole": 2.15, "r²SCAN, half a hole": 2.41, "LAK, whole hole": 2.17}, "mean energy": {"r²SCAN, whole hole": 0.9, "r²SCAN, half a hole": 1.38, "LAK, whole hole": 0.91}}, "run_times": ["r²SCAN ground state, with core levels and field gradients, in VASP, 2 runs (168 to 169 atoms): 560 to 670 s each on 16 vCPUs (Intel Xeon).", "r²SCAN single point with a core hole, and its absorption at that density, in VASP, 2 runs (168 to 169 atoms): 1,815 to 3,109 s each on 16 vCPUs (AMD EPYC).", "r²SCAN single point with half a core hole, and its absorption at that density, in VASP, 2 runs (168 to 169 atoms): 1,588 to 2,097 s each on 16 vCPUs (AMD EPYC).", "LAK single point with a core hole, and its absorption at that density, in VASP, 2 runs (168 to 169 atoms): 2,339 to 2,816 s each on 16 vCPUs (AMD EPYC, Intel Xeon).", "LAK ground state, with core levels and field gradients, in VASP, 2 runs (168 to 169 atoms): 645 to 664 s each on 16 vCPUs (Intel Xeon)."]}